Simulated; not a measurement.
{"formula": "Ag2In2GeSe6", "space_group": "Cc", "property": "relaxed structure and ground state", "method": {"name": "r²SCAN+D3", "program": "dft", "in_general": "The crystal is relaxed with density functional theory in a plane-wave PAW code, using r²SCAN+D3, with spin. That is r²SCAN, a meta-GGA functional, with the D3(BJ) correction for dispersion forces. DFT starts from a learned potential's guess (PET-MAD or PET-OMat) where that lies near the starting structure, and from the starting structure too where the guess goes far. A few collinear magnetic orders are tried wherever a moment survives, and the relaxation keeps the starting symmetry unless such an order lowers it. All this is at 0 K, for perfectly ordered crystals, without zero-point energy, spin–orbit coupling or a Hubbard U. D3 adds an attraction between pairs of atoms, whose strength goes by their elements and their numbers of neighbours. It is used with Becke–Johnson damping and without its three-body term. D4 has one, but its pair terms differ too, since they depend on charges and have other fitted numbers. In the binding between layers, chains or molecules, that difference outweighed the triples in about half of 38 crystals that we compared. For some elements the pairs' strength can change abruptly with the number of neighbours, which put steps of up to 75 meV per atom in the energies of their measured crystals as we scaled the cells. Such steps turned up with Cr, Mn, Fe, Co, Ni, Ge, Mo, Tc, Ru, Pd, In, Sn, W, Re, Tl and Pb, though seldom with some of them."}, "notes": ["The dispersion term of r²SCAN+D3 can change abruptly with an atom's number of neighbours. As we scaled measured crystals' cells, this put steps of up to 5 meV per atom in the energies of some with Ge, and of up to 5 meV per atom in the energies of some with In. We didn't check this crystal or its elements' references for such a step. One could make its cell and energy wrong."], "values": {"volume_Å3_per_atom": 26.09, "density_g_per_cm3": 5.74, "formation_energy_eV_per_atom": -0.457, "band_gap_eV": 0.82, "least_direct_gap_eV": 0.82, "magnetic_order": "none"}, "structure": {"cell": {"a": 12.76, "b": 7.517, "c": 12.71, "beta": 109.65}, "sites": [["Ag", "4a", 0, 0.0905, 0], ["Ag", "4a", 0.2042, 0.2886, 0.665], ["In", "4a", 0.0226, 0.4053, 0.3098], ["In", "4a", 0.3407, 0.0633, 0.008], ["Ge", "4a", 0.2744, 0.236, 0.2499], ["Se", "4a", 0.0133, 0.2611, 0.4935], ["Se", "4a", 0.1957, 0.0088, 0.807], ["Se", "4a", 0.1971, 0.2658, 0.0566], ["Se", "4a", 0.2296, 0.486, 0.3363], ["Se", "4a", 0.3941, 0.2339, 0.6214], ["Se", "4a", 0.467, 0.2452, 0.2952]], "relaxed_in": "r²SCAN+D3", "starting_structure": "a measured one from the Crystallography Open Database", "before_relaxation": {"space_group": "Cc", "cell": {"a": 12.692, "b": 7.492, "c": 12.644, "beta": 109.5}, "sites": [["Ag", "4a", 0, 0.089, 0], ["Ag", "4a", 0.2027, 0.2947, 0.6597], ["In", "4a", 0.0205, 0.408, 0.3071], ["In", "4a", 0.3399, 0.0632, 0.0055], ["Ge", "4a", 0.2725, 0.2355, 0.2483], ["Se", "4a", 0.0091, 0.2639, 0.4894], ["Se", "4a", 0.1941, 0.0089, 0.8058], ["Se", "4a", 0.1966, 0.2661, 0.0553], ["Se", "4a", 0.2254, 0.4864, 0.3328], ["Se", "4a", 0.3925, 0.23, 0.62], ["Se", "4a", 0.4647, 0.2465, 0.294]]}}, "measured": ["Measured at an unlisted temperature: a = 12.692 Å, b = 7.492 Å, c = 12.644 Å and β = 109.50° (Krykhovets et al., Journal of Alloys and Compounds, 1999; COD 1509808). The relaxed volume is 1.3% larger. In the measured cell, the relaxed fractional coordinates put every atom within 0.07 Å of its measured place."], "notes_on_the_results": {"notes": ["Relaxed Ag₂In₂GeSe₆: space group Cc, 22 atoms in the primitive cell, 26.09 Å³ per atom, 5.74 g/cm³", "Neighbours: Ag1 has 5 Se (4 at 2.65 to 2.78 and 1 at 3.43 Å) [distorted AgSe₅ trigonal bipyramid; 1 more Se at 3.93 Å]. Ag2 has 4 Se (1 at 2.68, 2 at 2.69 and 1 at 2.80 Å) [AgSe₄, with angles of 88 to 122°]. In1 and In2 have 4 Se at 2.61 to 2.64 Å [InSe₄, with angles of 90 to 120°]. Ge has 4 Se (3 at 2.33 and 1 at 2.34 Å) [GeSe₄ tetrahedron, angles 105 to 118°]. Se1 and Se5 have 2 In at 2.61 to 2.63 Å and 2 Ag at 2.65 to 2.71 Å. Se2, Se3 and Se6 have 1 Ge at 2.33 Å, 1 In at 2.61 to 2.64 Å and 1 Ag at 2.71 to 2.80 Å. Se4 has 1 Ge at 2.34 Å, 1 In at 2.62 Å and 2 Ag at 2.69 and 3.43 Å. The shortest In–Ge distance is 3.69 Å, Ag–Ge 3.73 Å, In–In 3.94 Å and Ag–Ag 3.95 Å.", "Formation energy: −0.457 eV per atom, from fcc Ag (space group Fm-3m), fcc In (space group Fm-3m, not its usual form), Ge (space group Fd-3m) and trigonal Se (space group P3_121).", "Magnetism: no moments survive from a start with parallel spins.", "Band gap (r²SCAN+D3): 0.82 eV, direct, at Γ."]}, "run_times": {"this_calculation": ["The learned potential PET-MAD, first guess at the structure, which DFT may not use (22 atoms): 12 s on 4 vCPUs (Intel Xeon).", "r²SCAN+D3 single point (22 atoms, 18 k-points, spin-polarised): 61 s on 4 vCPUs (AMD EPYC).", "r²SCAN+D3 single point, 2 runs (22 atoms): 21 s (75 k-points) and 29 s (120 k-points) on 16 vCPUs (AMD EPYC).", "r²SCAN+D3 relaxation (22 atoms, 32 k-points, 7 steps): 33 s on 16 vCPUs (AMD EPYC).", "r²SCAN+D3 single point with band energies, 2 runs (22 atoms, 48 k-points): 16 s (bands at 5 k-points) and 2.0 min (bands at 87 k-points) on 16 vCPUs.", "s-dftd3, D3 dispersion energies at several volumes (22 atoms): 1 s on 4 vCPUs (AMD EPYC).", "Together these used 64 vCPU-minutes."]}}